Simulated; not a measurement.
{"formula": "SrSi2O5", "space_group": "Cmce", "property": "effective masses", "method": {"name": "r²SCAN without spin–orbit coupling or phonons, as the bare bands' conductivity masses, averaged over each edge's carriers at 300 K", "program": "The DFT code and BoltzTraP2 26.3.1", "known_error": "In our tests against HSE06 with spin–orbit coupling, r²SCAN's mean masses were 8% off for the electrons of 12 semiconductors and 13% off for the holes of nine, which were mostly too light."}, "notes": ["A carrier's mass is the harmonic mean over directions.", "The distance to the next band is the least at one k-point, among the states within 0.1 eV of the edge.", "The remaining notes are on the crystal's structure and ground state.", "The gap in r²SCAN is typically 20 to 30% too narrow, by our tests."], "caution": "The crystal's structure or ground state is in some doubt; see the notes after the results.", "structure": {"cell": {"a": 5.242, "b": 9.291, "c": 13.469}, "sites": [["Sr", "8f", 0, 0.1592, 0.0836], ["Si", "8f", 0, 0.0079, 0.6381], ["Si", "8f", 0, 0.1763, 0.8172], ["O", "8e", 0.25, 0.2516, 0.25], ["O", "8f", 0, 0.0143, 0.757], ["O", "8f", 0, 0.1627, 0.3977], ["O", "16g", 0.2455, 0.0923, 0.9065]], "relaxed_in": "r²SCAN", "starting_structure": "a measured one from the Crystallography Open Database"}, "values": {"electron_mass_mₑ": 0.45, "electron_masses_by_direction_mₑ": {"along b": 0.39, "along a": 0.43, "along c": 0.58}, "electron_density_of_states_mass_mₑ": 0.45, "effective_density_of_conduction_states_at_300_K_per_cm3": 7.7e+18, "conduction_bottom_at": "Γ", "distance_to_the_next_conduction_band_eV": 0.55, "hole_mass_mₑ": 2.1, "hole_masses_by_direction_mₑ": {"along a": 0.81, "along b": 6.9, "along c": 28}, "hole_density_of_states_mass_mₑ": 4.0, "effective_density_of_valence_states_at_300_K_per_cm3": 2e+20, "valence_top_at": "Γ", "distance_to_the_next_valence_band_eV": 0.0}, "ground_state": {"method": "r²SCAN", "program": "dft", "energy_above_hull_meV_per_atom": 117, "magnetic_order": "none"}, "notes_on_the_results": {"notes": ["The remaining notes are on the crystal's structure and ground state.", "Learned potentials relaxed some other structures of this formula and put them higher, and DFT didn't calculate them, so one may still be lower."]}, "run_times": {"this_property": ["r²SCAN single point with band energies, 6 runs (32 atoms, 30 k-points): from 7 s (bands at 47 k-points) to 63 s (bands at 320 k-points) on 16 vCPUs, summing to 2.5 min.", "BoltzTraP2, band interpolation and Boltzmann transport (32 atoms, 8 bands, 339 irreducible k-points): 18 s on 4 vCPUs (Intel Xeon).", "Together these used 42 vCPU-minutes."]}}